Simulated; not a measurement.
{"formula": "Zn2CrN3", "space_group": "Cmc2_1", "property": "lattice thermal conductivity", "of": {"temperature_K": 300}, "method": {"name": "the phonons' Boltzmann equation with three-phonon, four-phonon and isotope scattering but none by electrons or spins, and wave-like tunnelling between branches, on forces from r²SCAN", "program": "The DFT code, phono3py 4.13 and FourPhonon 1.3, with our own scripts for the force constants", "known_error": "In our test on six metals, against the lattice's part in published calculations that have the electrons' scattering, three came within 15% and three were about 2 to 4 times too high, and four carbides and nitrides that we checked for their high values were 4 to 9 times too high."}, "notes": ["The conductivity is a mean over directions, for the perfect lattice as it is at 0 K, whether or not that survives to this temperature.", "The force constants were fitted to the forces in 118 randomly displaced supercells, without the long-range forces of Born charges, which need a gap.", "The forces are those of the ferromagnetic state that was calculated, at 0 K. Heat that the spins carry is left out, and so is their scattering of phonons. That scattering would lower the lattice's part, above all where the spins are disordered.", "In r²SCAN the crystal has no gap, or one of under 0.1 eV. Heat that electrons carry, which is most of a good metal's, is left out, and so is their scattering of phonons. In our test, InAs, InSb and black phosphorus, whose calculated gaps are under 0.1 eV, came within 13% of their measured conductivities. Cu, TiC and θ-TaN came within 15% of the lattice's part in published calculations that have that scattering, but W was 4 times as high. Al was about 2 to 3.5 times as high as published even without it. TiN, HfN, TaC and NbC, which were checked for their high values, were 4 to 9 times as high as published lattice parts.", "The strongest bonds set the cubic forces' share, which says little of a loosely held atom.", "The carriers' medians are weighted by the heat that each mode carries, and that of the free path needn't be the product of the other two. These medians follow whichever modes still carry the heat, so more scattering can raise them.", "Branches are counted from the lowest at each wavevector.", "The phonons' mesh has 810 wavevectors, and a listed mode's share of the heat is that of all its equivalent wavevectors together. The modes nearest Γ also stand for the longer waves that the mesh misses, so their shares, and those of the lowest frequencies, depend on the mesh.", "Tunnelling between branches is in the conductivity, and is left out of the shares of the heat and of the medians.", "The grains' walls are taken to scatter every phonon. The values by axis within one grain include tunnelling.", "The crystal is taken as perfectly ordered, and any mixing of its elements on one kind of site, as in a solid solution, would usually lower the conductivity, and greatly if their masses differ widely.", "An element's sites are numbered in the order in which the structure lists them.", "The heat capacity and the diffusivity too are the vibrations' alone.", "The supercells' electrons are smeared by 0.2 eV, which weakens any anomaly that comes from the Fermi surface.", "Wavevectors q are in the reciprocal axes of the conventional cell.", "The remaining notes are on the crystal's structure and ground state.", "r²SCAN can give a metal moments that are too large, or that the real one lacks, and can choose the wrong order."], "caution": "The crystal's structure or ground state is in some doubt; see the notes after the results.", "values": {"conductivity_W_per_m_K": 24, "conductivity_by_axis_W_per_m_K": {"a": 23, "b": 24, "c": 25}, "isotopically_pure_conductivity_W_per_m_K": 25, "conductivity_in_100_nm_grains_W_per_m_K": 8.6, "conductivity_by_axis_within_one_100_nm_grain_W_per_m_K": {"a": 8.0, "b": 8.6, "c": 9.4}, "frequency_below_which_heat_is_carried_in_100_nm_grains_cm-1": {"50%": 86, "90%": 170}, "percent_of_heat_by_the_lowest_three_branches_in_100_nm_grains": 79, "lattice_thermal_diffusivity_mm2_per_s": 8.7, "isochoric_heat_capacity_MJ_per_m3_K": 2.77, "heat_carriers": {"median_free_path_nm": 220, "median_speed_km_per_s": 3.2, "median_lifetime_ps": 56, "percent_of_heat_capacity_that_carries_half_the_heat": 0.53}, "frequency_below_which_heat_is_carried_cm-1": {"50%": 61, "90%": 107}, "percent_of_heat_by_frequency_cm-1": {"0 to 40": 24, "40 to 60": 25, "60 to 80": 23, "80 to 100": 14, "100 to 120": 7, "120 to 140": 2, "over 140": 5}, "percent_of_heat_by_branch": {"1": 35, "2": 35, "3": 22, "4": 2, "5": 1, "6": 1, "7 to 36": 5}, "modes_that_carry_the_most_heat": [{"branch": 3, "at": "q = (0, 1/9, 0)", "equivalent_wavevectors": 2, "frequency_cm-1": 46, "speed_km_per_s": 6.8, "lifetime_ps": 100, "percent_of_heat": 2.5}, {"branch": 3, "at": "q = (1/5, 0, 0)", "equivalent_wavevectors": 2, "frequency_cm-1": 49, "speed_km_per_s": 6.9, "lifetime_ps": 90, "percent_of_heat": 2.5}, {"branch": 3, "at": "q = (0, 0, 1/9)", "equivalent_wavevectors": 2, "frequency_cm-1": 51, "speed_km_per_s": 6.9, "lifetime_ps": 86, "percent_of_heat": 2.5}, {"branch": 3, "at": "q = (1/5, 1/9, 1/9)", "equivalent_wavevectors": 8, "frequency_cm-1": 79, "speed_km_per_s": 6.2, "lifetime_ps": 35, "percent_of_heat": 2.4}, {"branch": 3, "at": "q = (1/5, 0, 1/9)", "equivalent_wavevectors": 4, "frequency_cm-1": 67, "speed_km_per_s": 6.4, "lifetime_ps": 56, "percent_of_heat": 2.3}, {"branch": 2, "at": "q = (1/5, 1/9, 1/9)", "equivalent_wavevectors": 8, "frequency_cm-1": 44, "speed_km_per_s": 3.5, "lifetime_ps": 110, "percent_of_heat": 2.3}, {"branch": 1, "at": "q = (1/5, 0, 0)", "equivalent_wavevectors": 2, "frequency_cm-1": 23, "speed_km_per_s": 3.3, "lifetime_ps": 370, "percent_of_heat": 2.3}, {"branch": 1, "at": "q = (0, 1/9, 1/9)", "equivalent_wavevectors": 4, "frequency_cm-1": 33, "speed_km_per_s": 3.3, "lifetime_ps": 220, "percent_of_heat": 2.3}], "heat_capacity_weighted_anharmonic_linewidth_percent_of_frequency": 1.5, "cubic_forces_at_classical_thermal_displacements_percent_of_harmonic": 18, "four_phonon_percent_of_heat_carrying_phonons_scattering": 7, "tunnelling_percent_of_conductivity": 1}, "structure": {"cell": {"a": 9.479, "b": 5.532, "c": 5.164}, "sites": [["Zn", "8b", 0.1638, 0.1659, 0], ["Cr", "4a", 0, 0.3333, 0.4866], ["N", "4a", 0, 0.3598, 0.8442], ["N", "8b", 0.1535, 0.183, 0.3928]], "relaxed_in": "r²SCAN", "starting_structure": "a calculated one from the Materials Project"}, "ground_state": {"method": "r²SCAN", "program": "dft", "energy_above_hull_meV_per_atom": 42, "magnetic_order": "ferromagnetic"}, "notes_on_the_results": {"notes": ["The conductivity would be 8% higher without four-phonon scattering, and unchanged in the relaxation-time approximation.", "Our own correction for the longest sound waves, which phono3py's mesh samples poorly, gives 17% of the conductivity.", "By the fitted force constants, the lowest optical mode at Γ is 109 cm⁻¹, moving the atoms mostly along a, with 83% of its kinetic energy on Zn and 11% on N; and the lowest mode of the waves that double the cell, at q = (0, 0, 1/2), is 85 cm⁻¹, moving the atoms mostly along b, with 71% of its kinetic energy on Zn, 15% on Cr and 14% on N (10% on N2). A mode can be low because its atoms are heavy, so these shares needn't show which atom is held most loosely.", "A separate calculation of its harmonic spectrum, by frozen waves, found no imaginary mode at its own wavevectors.", "The remaining notes are on the crystal's structure and ground state.", "The ground state's bands, in r²SCAN, touch or overlap only slightly, and that functional can close a real gap."]}, "run_times": {"this_property": ["Drawing of randomly displaced supercells: 2 s on 4 vCPUs (AMD EPYC).", "r²SCAN single point, 122 runs (spin-polarised): from 27 s (36 atoms, 50 k-points) to 2.6 min (36 atoms, 140 k-points) on 16 vCPUs, summing to 1.9 h.", "phono3py and FourPhonon, phonon Boltzmann transport with three-phonon scattering and randomly sampled four-phonon processes, after a fit of force constants to given forces (12 atoms, 810 three-phonon q-points): 5.7 min on 16 vCPUs (AMD EPYC).", "Together these used 32 vCPU-hours."]}}